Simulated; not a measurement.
{"formula": "KHg2F6", "space_group": "C2/m", "property": "orbital make-up of the electronic states", "method": {"name": "r²SCAN+rVV10, with Löwdin's projections of the states", "program": "our DFT code", "known_error": "In our tests on 61 crystals, our DFT code and VASP agreed within 0.05 eV on a centre and 1 point on a share nine times in ten, but another choice of orbitals often changes a share by 10 to 60% of itself, and typically moves a centre by 0.1 eV, or by 0.3 for an early metal's d and 0.7 for a metal's p."}, "notes": ["Our DFT code projects the states on free atoms' orbitals, made orthogonal by Löwdin's method, and our own script averages over energy, so counts and shares are approximate.", "A shell's centre is the mean energy of the middle 80% of its filled states, over all its element's atoms, and its marks are the means around their 10% and 90% points. Its count includes its share of the bonds, so a formally empty shell has one too.", "What a shell has below the lowest energy that is counted, as in the 2s bands of N, O and F, is left out, so its count can be short.", "Energies are from the Fermi level, and states are counted down to −12 eV, or −17 for K 3p and Hg 5d. A shell may have gaps between its marks, so its centre is a mean and needn't be a level. Weight in a distant band can pull a mark far out, and the centre too.", "Densities of states are of both spins, and are converged to about 5%, except beside narrow peaks and in dips. Those at the Fermi level are averaged over about 0.1 eV, so beside a steep edge they take in its tail.", "The empty d shell of K isn't projected on, though those of Ca, Sr and Ba are. So the other atoms' figures take in part of that weight, and can read up to about a fifth higher than they would beside one of those three.", "The rest of the states lies in shells that aren't named, such as most elements' outer s, or in no orbital, as between the atoms. Most metals' empty p shells aren't projected on, so their neighbours' counts and shares take in part of that weight.", "These states are calculated without spin–orbit coupling, which would split Hg 5d."], "caution": "The crystal's structure or ground state is in some doubt; see the notes after the results.", "structure": {"cell": {"a": 11.044, "b": 4.424, "c": 7.947, "beta": 119.39}, "sites": [["K", "2a", 0, 0, 0], ["Hg", "4i", 0.1851, 0, 0.616], ["F", "4i", 0.0215, 0, 0.3398], ["F", "4i", 0.3022, 0, 0.3902], ["F", "4i", 0.3458, 0, 0.8878]], "relaxed_in": "r²SCAN+rVV10", "starting_structure": "a calculated one from the Alexandria database"}, "values": {"filled_shells": {"K 3p": {"electrons_per_atom": 6.0, "centre_eV": -10.39, "lower_mark_eV": -10.4, "upper_mark_eV": -10.3}, "Hg 5d": {"electrons_per_atom": 9.7, "centre_eV": -5.12, "lower_mark_eV": -6.5, "upper_mark_eV": -2.0}, "F 2p": {"electrons_per_atom": 5.7, "centre_eV": -2.87, "lower_mark_eV": -5.8, "upper_mark_eV": -1.6}}, "states_at_the_fermi_level_per_eV_per_atom": 0.29, "mean_states_per_eV_per_atom_in_ranges_from_the_fermi_level": {"−1.5 to 0 eV": 0.22, "−0.3 to 0 eV": 0.22, "0 to 0.3 eV": 0.37, "0 to 1.5 eV": 0.074}, "shares_at_the_fermi_level_percent": {"F 2p": 62, "Hg 5d": 36, "the rest": 2}, "states_at_the_fermi_level_per_eV_per_atom_of_its_element": {"Hg 5d": 0.47, "F 2p": 0.27}}, "ground_state": {"method": "r²SCAN+rVV10", "program": "our DFT code", "energy_above_hull_meV_per_atom": 83, "magnetic_order": "none"}, "notes_on_the_results": {"notes": ["Within 1.5 eV of the Fermi level the density of states, per eV and atom and averaged over about 0.1 eV, is highest (0.59) at the lower end of that range. Within 1.5 eV of the Fermi level it is lowest (0.000) at the upper end of that range.", "The remaining notes are on the crystal's structure and ground state.", "By the formula's charges, there are holes on its Hg or its anions, which r²SCAN+rVV10 may spread too far. So the real crystal may have moments or a gap, as most other salts with such holes do in our calculations."]}, "run_times": {"this_property": ["Our DFT code, r²SCAN+rVV10 single point with density of states (9 atoms, 9×9×9 k-mesh, 17×17×17 k-mesh for the density of states): 52 s on 16 vCPUs (Intel Xeon)."]}}